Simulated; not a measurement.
{"formula": "Nd2Tl", "space_group": "P6_3/mmc", "property": "orbital make-up of the electronic states", "method": {"name": "r²SCAN, with Löwdin's projections of the states", "program": "our DFT code", "known_error": "In our tests on 61 crystals, our DFT code and VASP agreed within 0.05 eV on a centre and 1 point on a share nine times in ten, but another choice of orbitals often changes a share by 10 to 60% of itself, and typically moves a centre by 0.1 eV, or by 0.3 for an early metal's d and 0.7 for a metal's p."}, "notes": ["Our DFT code projects the states on free atoms' orbitals, made orthogonal by Löwdin's method, and our own script averages over energy, so counts and shares are approximate.", "A shell's centre is the mean energy of the middle 80% of its filled states, over all its element's atoms, and its marks are the means around their 10% and 90% points. Its count includes its share of the bonds, so a formally empty shell has one too.", "Energies are from the Fermi level, and states are counted down to −17 eV. A shell may have gaps between its marks, so its centre is a mean and needn't be a level. Weight in a distant band can pull a mark far out, and the centre too.", "Densities of states are of both spins, and are converged to about 5%, except beside narrow peaks and in dips. Those at the Fermi level are averaged over about 0.1 eV, so beside a steep edge they take in its tail.", "The rest of the states lies in shells that aren't named, such as most elements' outer s, or in no orbital, as between the atoms. Most metals' empty p shells aren't projected on, so their neighbours' counts and shares take in part of that weight.", "The d shell of Nd is wide enough to take in part of the neighbours' states, so its weight in the filled states and at the Fermi level can be too high.", "These states are calculated without spin–orbit coupling, which would split Tl 6p.", "The remaining notes are on the crystal's structure and ground state.", "Nd is calculated as trivalent, with its 4f electrons held in the core, so their moment and levels are left out. Its PAW file is pslibrary's, regenerated with an added f projector that was set by agreement with VASP.", "The ground state's values with spin–orbit coupling are our DFT code's without it, plus the changes that VASP finds in r²SCAN, since our DFT code can't add it with our PAW files that hold 4f electrons in the core.", "r²SCAN can give a metal moments that are too large, or that the real one lacks, and can choose the wrong order."], "structure": {"cell": {"a": 5.562, "c": 6.947}, "sites": [["Nd", "2a", 0, 0, 0], ["Nd", "2c", "1/3", "2/3", 0.25], ["Tl", "2d", "1/3", "2/3", 0.75]], "relaxed_in": "r²SCAN", "starting_structure": "a measured one from the Crystallography Open Database"}, "values": {"filled_shells": {"Nd 5d": {"electrons_per_atom": 2.1, "centre_eV": -1.15, "lower_mark_eV": -4.5, "upper_mark_eV": -0.2}, "Tl 6s": {"electrons_per_atom": 1.3, "centre_eV": -6.56, "lower_mark_eV": -7.0, "upper_mark_eV": -5.7}, "Tl 6p": {"electrons_per_atom": 2.3, "centre_eV": -1.3, "lower_mark_eV": -2.4, "upper_mark_eV": -0.4}}, "states_at_the_fermi_level_per_eV_per_atom": 0.82, "mean_states_per_eV_per_atom_in_ranges_from_the_fermi_level": {"−1.5 to 0 eV": 1.04, "−0.3 to 0 eV": 1.15, "0 to 0.3 eV": 0.78, "0 to 1.5 eV": 0.85}, "shares_at_the_fermi_level_percent": {"Nd 5d": 79, "Tl 6p": 16, "Tl 6s": 1, "the rest": 5}, "states_at_the_fermi_level_per_eV_per_atom_of_its_element": {"Nd 5d": 0.97, "Tl 6s": 0.014, "Tl 6p": 0.39}}, "ground_state": {"method": "r²SCAN", "program": "our DFT code", "energy_above_hull_meV_per_atom": 9, "magnetic_order_without_4f_moments": "ferromagnetic"}, "notes_on_the_results": {"notes": ["Within 1.5 eV of the Fermi level the density of states, per eV and atom and averaged over about 0.1 eV, is highest (1.43) at −0.90 eV. It stays above half of that from −1.38 to +1.23 eV. Within 1.5 eV of the Fermi level it is lowest (0.48) at +1.40 eV."]}, "run_times": {"this_property": ["Our DFT code, r²SCAN single point with density of states (6 atoms, 320 k-points, 1,960-point k-mesh for the density of states, spin-polarised): 26 s on 16 vCPUs (AMD EPYC)."]}}